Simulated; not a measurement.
{"formula": "Ag2S", "space_group": "Cmcm", "property": "electric field gradients and quadrupole couplings", "method": {"name": "r²SCAN", "program": "dft", "known_error": "In our tests on 74 crystals, 83 quadrupole couplings of various elements lay typically 10% from the measured ones, and within 25% four times in five, though small ones can be far off."}, "notes": ["The gradients are for atoms at rest. Vzz is the tensor's principal value of largest size. A coupling is the size of eQVzz/h, for the isotope's tabulated quadrupole moment Q (Stone, IAEA, INDC(NDS)-0833, 2021). A site's number counts its element's sites in the structure's order.", "The remaining notes are on the crystal's structure and ground state.", "r²SCAN puts Cu's and Ag's filled d levels too high, so such a compound's gap is typically 0.6 to 1.1 eV too narrow, and can close."], "caution": "Some of these results are doubtful; see the notes after them.", "structure": {"cell": {"a": 4.76, "b": 6.963, "c": 7.378}, "sites": [["Ag", "4a", 0, 0, 0], ["Ag", "4c", 0, 0.387, 0.25], ["S", "4c", 0, 0.775, 0.25]], "relaxed_in": "r²SCAN", "starting_structure": "a calculated one from the Materials Project"}, "values": {"sites": {"Ag1": {"Vzz_1e21_V_per_m2": -18.1, "asymmetry": 0.01}, "Ag2": {"Vzz_1e21_V_per_m2": 12.5, "asymmetry": 0.87}, "S": {"Vzz_1e21_V_per_m2": -1.47, "asymmetry": 0.19, "Vzz_axis": "along c", "isotope": "33S", "quadrupole_coupling_size_MHz": 2.47, "highest_NQR_line_MHz": 1.24}}}, "ground_state": {"method": "r²SCAN", "program": "dft", "energy_above_hull_meV_per_atom": 0, "magnetic_order": "none"}, "notes_on_the_results": {"notes": ["By Löwdin's projections, S's p orbital along the axis of Vzz holds 1.66 electrons, and the two across it 1.64 each on average. These counts move charge from anions to cations, so they compare only between sites with like neighbours, and to about 0.03 electron. In our tests an imbalance of under 0.2 electron followed the gradient poorly.", "Where the asymmetry is near 1, Vzz's sign and axis say little.", "The remaining notes are on the crystal's structure and ground state.", "The crystal's relaxation began in space group C2/m with 6 atoms in the primitive cell, and ended within 0.03 Å of the higher symmetry of space group Cmcm.", "Only estimates put some other structures of this formula higher, so one may still be lower. They rest partly on a stored DFT result in the DFT code's r²SCAN+rVV10, shifted by a fit to the scale of the DFT code's r²SCAN, and partly on a structure that a learned potential relaxed, and DFT didn't."]}, "run_times": {"this_property": ["r²SCAN single point with electric field gradients (6 atoms, 324 k-points): 9 s on 4 vCPUs (AMD EPYC).", "r²SCAN single point (6 atoms, 324 k-points): 14 s on 4 vCPUs (AMD EPYC).", "Together these used 92 vCPU-seconds."]}}